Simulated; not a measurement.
{"formula": "LaAgSi", "space_group": "P6_3/mmc", "property": "plasma frequency and Fermi velocity", "method": {"name": "r²SCAN", "program": "The DFT code and BoltzTraP2 26.3.1", "known_error": "In our tests on 28 metals, its plasma frequencies missed the measured ones by 13% in the median and were mostly too high, most of all in the magnets Fe and FeSn, at 1.7 and 2.6 times the measured."}, "notes": ["BoltzTraP2 interpolated the bands from 288 irreducible k-points. The sums over the Fermi surface are at 300 K, without spin–orbit coupling. The plasma frequency is Drude's, unscreened. All electrons are taken to have one mean free path λ, which isn't calculated. Correlations that make electrons heavier are left out."], "structure": {"cell": {"a": 4.47, "c": 8.207}, "sites": [["La", "2a", 0, 0, 0], ["Ag", "2c", "1/3", "2/3", 0.25], ["Si", "2d", "1/3", "2/3", 0.75]], "relaxed_in": "r²SCAN", "starting_structure": "a calculated one from the Open Quantum Materials Database"}, "values": {"plasma_frequency_eV": 1.9, "rms_fermi_velocity_1e5_m_per_s": 4.73, "resistivity_times_mean_free_path_1e-16_ohm_m2": 71.4, "lowest_plasma_frequency_eV": 0.97, "highest_plasma_frequency_eV": 2.22, "resistivity_times_mean_free_path_along_best_axis_1e-16_ohm_m2": 54.5, "resistivity_times_mean_free_path_along_worst_axis_1e-16_ohm_m2": 189}, "ground_state": {"method": "r²SCAN", "program": "dft", "energy_above_hull_meV_per_atom": 0, "magnetic_order": "none"}, "notes_on_the_results": {"notes": ["The plasma frequency is 2.22 eV in the ab plane and 0.97 along c, with a root mean square of 1.90. On their own k-mesh, these sums have 0.15 states per eV and atom at the Fermi level.", "The resistivity times λ is 54.5 × 10⁻¹⁶ Ω m² in the ab plane and 189 along c, with a harmonic mean of 71.4.", "The remaining notes are on the crystal's structure and ground state.", "The crystal's relaxation began in space group Pnma with 12 atoms in the primitive cell, and ended within 0.03 Å of the higher symmetry of space group P6_3/mmc."]}, "run_times": {"this_property": ["r²SCAN single point with band energies, 2 runs (6 atoms, 405 k-points): 17 s (bands at 64 k-points) and 17 s (bands at 135 k-points) on 4 vCPUs (Intel Xeon).", "r²SCAN single point with band energies, 3 runs (6 atoms, 405 k-points): from 4 s (bands at 288 k-points) to 13 s (bands at 320 k-points) on 16 vCPUs, summing to 21 s.", "BoltzTraP2, band interpolation and Boltzmann transport, 3 runs (6 atoms, 6 bands): from 3 s (135 irreducible k-points) to 4 s (288 irreducible k-points) on 4 vCPUs (AMD EPYC), summing to 11 s.", "Together these used 8.6 vCPU-minutes."]}}